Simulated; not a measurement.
{"property": "formation energy and charge levels of a defect in a 2D semiconductor or insulator", "host": "monolayer phosphorene (black phosphorus)", "formula": "P", "defect": "the atoms of SH on a site of P", "symbol": "SH_P", "series": ["Groups on a site of P, in monolayer phosphorene, with what is put in changing", "Monolayers with SH on the site of an atom, with the host changing"], "method": "Plane-wave PAW DFT in our DFT code, on a free-standing monolayer that repeats only in its plane, with no symmetry and no vibrations. r²SCAN+rVV10 made 110 rough relaxations in a cell of 48 sites at one k-point, from different sites, remade bonds, random moves and net spins, and from the lowest neutral shapes among 120 relaxations in the learned potential PET-MAD and in another. r²SCAN+rVV10 relaxed the lowest few at each charge in the main cell of 144 sites at Γ, and HSE06, which has no dispersion here, relaxed the lowest few of those, and each charge's shape at the next. r²SCAN+rVV10 also tried HSE06's lowest. rev-vdW-DF2 relaxed only r²SCAN+rVV10's lowest, or failing that HSE06's. Each of these three functionals has its own lattice, which is held. Forces were brought under 0.025 eV/Å. The charges from −2 to +2 were tried. The screened hybrid is a single point on HSE06's structure. It is r²SCAN with a share of exact exchange that follows the sheet's calculated screening, from 7% at short range to 100% at long range. Spin–orbit coupling is only in the values that name it, which are single points with any moment along the normal. Each listed charge's lowest state in the main cell was tested by our DFT code's search for lower electronic states. A charged cell is corrected to a lone defect by our own form of the dielectric-slab correction (after Komsa and others, Phys. Rev. X 4, 031044), with r²SCAN+rVV10's static polarisabilities and the far atoms' potentials.", "lab_check_and_known_error": "This kind missed its lab check for levels, sites and ionisation energies, and passed it for the type of doping. The levels were measured by tunnelling in Mo and W dichalcogenides on substrates, while these sheets are free, and are themselves uncertain by 0.1 to 0.35 eV. With spin–orbit shifts added, HSE06's one-electron levels missed 21 measured depths by 0.30 eV on average (14% of the gap, against a mark of 10%), mostly by being shallower, and ordered 87% of clearly different pairs rightly. Its charge transition levels missed 12 by 0.29 eV (15%), the screened hybrid's by 0.27 (14%), and both ordered only 55% rightly. HSE06 had the measured type of doping in 24 of 26 cases, and the site, shape or spin in 10 of 14, some of them measured on thicker crystals, and two hosts' ionisation energies missed by 3% on average. Before doubtful measurements were set aside those were 25 of 29, 10 of 15 and, for three hosts, 6%. No formation energy was checked against a measurement. In r²SCAN+rVV10, and mostly in Mo and W dichalcogenides, a cell about twice as large moved formation energies and levels by 0.02 eV on average (under 1% of the mean energy or gap), though a shallow carrier's can move by 0.2. In that functional VASP repeated 49 formation energies to 0.02 eV on average (0.7% of their mean size), and 99 levels to under 0.01 eV (0.3% of the gap). In 59 cases from across this kind, a search with three times the starts found an HSE06 state that was over 0.1 eV lower (4% of a typical gap) at 10 of 195 charges, by up to 0.85 eV, though at none in a Mo or W dichalcogenide.", "definitions": "A defect counts as named while its guests stay near their sites and no other atom leaves its own by most of a bond. Other defects of the same atoms, such as swaps, weren't searched in full. Charge transition levels are thermodynamic, between the lowest shapes and spins found at each charge, and include the weakly screened energy of charging a sheet in vacuum. Of the band gaps, only the screened hybrid's and G₀W₀'s have that energy too, so a level just beyond another method's edge (a negative depth) can be inside a free sheet's gap. The screened hybrid's depths can be a few tenths of an eV too large, as its gap is mostly wider than G₀W₀'s and lacks spin–orbit coupling. A substrate or a dielectric would narrow the gap, and make donors and acceptors shallower. A carrier spreads over the cell if its mean weight on the outer half of the atoms is over 60% of that on all. A charge that is only such a carrier isn't counted, and a method that doesn't hold a charge has no value for its levels. A defect that is positive at mid-gap acts as a donor, and one that is negative as an acceptor, while a neutral one may still be a deep trap. There two charges are given where a level lies within 0.1 eV, and a neutral defect's spread carrier counts as given up. The screening length is 2π times the in-plane polarisability. One-electron levels are Kohn–Sham eigenvalues above that method's valence band, aligned by the far atoms with no charge correction. They're among the ten bands on either side of the last filled one, less those that spread over the cell. Without spin or spin–orbit coupling each holds two electrons. HSE06's solid reservoirs have r²SCAN+rVV10's cells, which are scaled to its own minimum unless they hold layers, chains or molecules. In a limit that is rich in one of the host's elements, the monolayer sets the other's, and no further compound is considered. A method in which the monolayer is unstable against its elements has no such limits. Heights count from the bent sheet, and nearest atoms are in Å from the defect's middle, with z along the normal. Moments are Hirshfeld's. A small v is a vacancy.", "notes": ["In r²SCAN+rVV10 the level to the charge +2 lies well inside the valence band, and isn't listed.", "In r²SCAN+rVV10 the level to the charge +1 lies well inside the valence band, and isn't listed.", "In HSE06 the level to the charge -1 lies well inside the conduction band, and isn't listed.", "In HSE06 the level to the charge -2 lies well inside the conduction band, and isn't listed."], "host_values": {"lattice_constants_Å": {"HSE06": [3.284, 4.583], "r²SCAN+rVV10": [3.288, 4.587], "rev-vdW-DF2": [3.309, 4.541]}, "bonds_in_HSE06_Å": {"P–P": [2.2, 2.23]}, "band_gap_eV": {"HSE06": 1.6, "screened hybrid": 2.15, "r²SCAN+rVV10": 1.03, "rev-vdW-DF2": 0.78, "r²SCAN+rVV10 with spin–orbit coupling": 1.03, "G₀W₀ from r²SCAN, on HSE06's structure": 2.18}, "valence_band_from_the_vacuum_eV": {"HSE06": -5.46, "screened hybrid": -5.76, "r²SCAN+rVV10": -5.2, "rev-vdW-DF2": -5.16, "r²SCAN+rVV10 with spin–orbit coupling": -5.2}, "static_screening_length_in_r²SCAN+rVV10_Å": 32.4}, "formation_energy_when_neutral_eV": {"from α-S, H₂ gas and black P": {"HSE06": 0.4, "r²SCAN+rVV10": 0.35, "rev-vdW-DF2": 0.29}, "with P from the monolayer itself": {"HSE06": 0.41, "r²SCAN+rVV10": 0.44, "rev-vdW-DF2": 0.4}}, "charge_with_the_Fermi_level_at_mid_gap": {"HSE06": "0", "screened hybrid": "0", "r²SCAN+rVV10": "0", "rev-vdW-DF2": "0"}, "charges_stable_within_the_gap": {"HSE06": [0], "screened hybrid": [0]}, "charge_transition_levels": [], "agreement_of_the_methods": "HSE06, r²SCAN+rVV10 and rev-vdW-DF2 agree on the sign of the formation energy from the elements, and span 0.11 eV, or 28% of the largest. HSE06, screened hybrid, r²SCAN+rVV10 and rev-vdW-DF2 agree on its charge at mid-gap.", "states": [{"charge": 0, "method": "HSE06", "net_spin_μB": 0, "structure": "One S lies 0.55 Å outwards and 0.38 Å sideways from a site of P, with 2 P at 2.15 Å. From it, that site's other neighbours are 1 P at 3.65 Å. One H lies 1.50 Å inwards and 0.40 Å sideways from a site of P, with 1 P at 1.42 Å. The sheet bends by 0.3 Å across the cell.", "Bader_charges_e": ["S -0.64", "H -0.45"], "one_electron_levels_in_the_gap_eV": {"HSE06": [], "r²SCAN+rVV10 with spin–orbit coupling": []}, "nearest_atoms": ["S 0.00 0.39 1.52", "H 0.00 -0.39 -0.59", "P 0.00 -1.16 -1.78", "P 1.73 1.64 1.23", "P -1.73 1.64 1.23", "P 1.75 -2.44 -1.32", "P -1.75 -2.44 -1.32", "P -1.60 2.31 -0.90", "P 1.60 2.31 -0.90", "P -3.20 -0.02 1.00", "P 3.20 -0.02 1.00", "P -3.22 -0.80 -1.13", "P 3.22 -0.80 -1.13"], "next_states_found": [{"higher_by_eV": {"HSE06": 0.18}, "net_spin_μB": 0, "structure": "One S lies 0.14 Å inwards and 0.37 Å sideways from a site of P, with 2 P at 2.12 Å. From it, that site's other neighbours are 1 P at 3.37 Å. One H lies 0.83 Å beyond the sheet's outer plane of atoms, leaning from its nearest atom, with 1 P at 1.41 Å. The sheet bends by 0.4 Å across the cell."}]}], "lowest_neutral_shapes_of_the_search": [{"method": "r²SCAN+rVV10, roughly, in the small cell", "above_the_lowest_eV": 0.0, "net_spin_μB": 0, "structure": "One S lies 0.66 Å outwards and 0.51 Å sideways from a site of P, with 2 P at 2.16 Å. From it, that site's other neighbours are 1 P at 3.69 Å. One H lies 1.32 Å inwards and 0.48 Å sideways from a site of P, with 1 P at 1.43 Å. The sheet bends by 0.2 Å across the cell."}, {"method": "r²SCAN+rVV10, roughly, in the small cell", "above_the_lowest_eV": 0.17, "net_spin_μB": 0, "structure": "One S lies 0.26 Å inwards and 0.31 Å sideways from a site of P, with 2 P at 2.11 and 2.13 Å. From it, that site's other neighbours are 1 P at 3.31 Å. One H lies 0.84 Å beyond the sheet's outer plane of atoms, leaning from its nearest atom, with 1 P at 1.41 Å. The sheet bends by 0.2 Å across the cell."}, {"method": "r²SCAN+rVV10, roughly, in the small cell", "above_the_lowest_eV": 0.39, "net_spin_μB": 0, "structure": "One P lies 0.18 Å outwards and 1.28 Å sideways from a site of P, with 1 S at 2.14 Å and 2 P at 2.22 and 2.32 Å. From it, that site's other neighbours are 1 P at 3.69 Å. One S lies 0.11 Å outwards and 0.54 Å sideways from a site of P, with 2 P at 2.12 and 2.14 Å. From it, that site's other neighbours are 1 P at 3.26 Å. One H lies 0.13 Å outwards and 1.15 Å sideways from a site of P, with 1 P at 1.42 Å. Those two sites are 2.21 Å apart, in one plane of atoms. The sheet bends by 0.3 Å across the cell."}, {"method": "r²SCAN+rVV10, roughly, in the small cell", "above_the_lowest_eV": 0.72, "net_spin_μB": 0, "structure": "One P lies 0.69 Å inwards and 0.72 Å sideways from a site of P, with 1 S at 2.14 Å and 2 P at 2.19 Å. One P lies 0.86 Å outwards and 0.62 Å sideways from a site of P, with 1 H at 1.42 Å and 2 P at 2.23 Å. One S lies 0.97 Å outwards and 1.31 Å sideways from a site of P, with 2 P at 2.12 and 2.14 Å. One H lies 0.11 Å inwards and 0.38 Å sideways from a site of P, with 1 P at 1.42 Å. The sheet bends by 0.2 Å across the cell."}], "run_times": ["r²SCAN+rVV10 single point in our DFT code (48 atoms): 12 s on 4 vCPUs (AMD EPYC).", "r²SCAN+rVV10 rough relaxations of the search, up to eight in turn, in our DFT code, 18 runs (49 atoms): 137 to 2,274 s each on 4 vCPUs (AMD EPYC, Intel Xeon).", "relaxations with a learned potential, and not DFT (49 atoms): 3 s on one shared H100.", "relaxations with the learned potential PET-MAD, and not DFT (49 atoms): 164 s on 16 vCPUs (AMD EPYC).", "r²SCAN+rVV10 single point in our DFT code, 5 runs (144 to 145 atoms): 41 to 166 s each on 16 vCPUs (AMD EPYC, Intel Xeon).", "r²SCAN+rVV10 relaxation in our DFT code, 17 runs (145 atoms): 100 to 878 s each on 16 vCPUs (AMD EPYC, AMD EPYC 9755, Intel Xeon).", "HSE06 single point in our DFT code (144 atoms): 12 s on one H200.", "HSE06 relaxation in our DFT code, 8 runs (145 atoms): 17 to 46 s each on one H100.", "HSE06 search for a lower electronic state in our DFT code, 3 runs (145 atoms): 36 to 49 s each on one H100.", "r²SCAN+rVV10 search for a lower electronic state in our DFT code, 2 runs (145 atoms): 123 to 371 s each on 16 vCPUs (AMD EPYC).", "screened hybrid single point in our DFT code (144 atoms): 36 s on one H200.", "screened hybrid single point with a search for a lower electronic state in our DFT code, 3 runs (145 atoms): 58 to 127 s each on one H100.", "rev-vdW-DF2 single point in our DFT code (144 atoms): 42 s on 16 vCPUs (AMD EPYC).", "rev-vdW-DF2 relaxation with a search for a lower electronic state in our DFT code, 3 runs (145 atoms): 175 to 445 s each on 16 vCPUs (AMD EPYC, Intel Xeon).", "r²SCAN+rVV10 spin–orbit single point in our DFT code (144 atoms): 17 s on one H200.", "r²SCAN+rVV10 spin–orbit single point with a search for a lower electronic state in our DFT code, 3 runs (145 atoms): 13 to 31 s each on one H100.", "r²SCAN+rVV10 search for a lower electronic state in our DFT code, in which at least one calculation stopped for want of memory (145 atoms): 308 s on 16 vCPUs (Intel Xeon).", "r²SCAN+rVV10 search for a lower electronic state in our DFT code (145 atoms): 16 s on one H100."]}